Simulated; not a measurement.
{"subject": "Diffusion of O along the Σ3 (110) twist boundary of W (bcc)", "series": ["Solutes and the host's own atoms diffusing along the Σ3 (110) twist boundary of W (bcc), in which the moving element changes", "Diffusion of O along grain boundaries of W (bcc), in which the boundary changes", "Diffusion of O along the Σ3 (110) twist boundary of metals, in which the host changes"], "method": "Plane-wave PAW r²SCAN in our DFT code, at a cutoff of 540 eV, with no spin–orbit coupling, zero-point energy, tunnelling or entropy. The periodic cell has 156 sites and one defect, 9.5 Å from its images. Its size is fixed, as are the atoms at its second boundary, 15.9 Å away on one side and 13.4 Å on the other side. The perfect crystal's cell has 128 sites, and meshes that are about as dense. A learned potential proposed the defect's forms and the hops between them, some of several atoms at once, within about 4.5 Å of the boundary. An optimiser of ours then relaxed on r²SCAN's forces the forms that might be lowest, and the forms and saddles of the lowest routes, aiming at 0.03 eV/Å, on 4 k-points and with a Gaussian smearing of 0.25 eV. Those runs had no spin. Hops in which atoms pass from site to site in a ring round the cell were left out. Each relaxed hop was traced from end to end, in steps that move no atom by more than about 1 Å, so a short one may have no points but its ends and its top. No frequencies were calculated. Each energy is a single point on 25 k-points, with a search for lower electronic states, extrapolated from a smearing of 0.15 eV. There the program solves a few k-points and interpolates to the rest, and the search's trials take a coarser mesh. The other methods are such single points on r²SCAN's deciding structures, on 25 k-points, scaled to their own volume of W: PBEsol (510 eV, lengths × 0.9952) and RPBE (510 eV, lengths × 1.0091). Lengths, charges and moments are r²SCAN's. A route is a chain of hops that carries O on without end, at least partly along the named direction, and its migration barrier is its highest point over that defect's lowest form. Each activation energy counts from the lowest state in its own cell, so where the boundary binds the mover it can have a higher one than the crystal and still carry more. An activation energy adds the cost of forming that defect from the lowest state of O in the same cell, with the host's atoms taken from or given to the perfect crystal. O was made to travel only as an interstitial.", "known_errors": "In random cases without a gap, a second search, twice as hard and on another potential, changed the easiest direction's value by 0.03 eV on average (2% of the mean value), and by over 0.1 eV in 4 of 32, and the other direction's by 0.02 eV on average (1% of the mean value), and by over 0.1 eV in 3 of 32. In tests, mostly of metals' grain boundaries, a new search in a cell of about twice the area changed the easiest direction's value by 0.15 eV on average (8% of the mean value), and by over 0.1 eV in 7 of 12, and the other direction's by 0.13 eV on average (6% of the mean value), and by over 0.1 eV in 3 of 11. One ordered boundary or interface at 0 K isn't a real one, which is more disordered and has many routes.", "lab_check": "This sort missed its lab check, of activation energies in metals. Differences between guests in one metal were off by 0.41 eV, or 148% of their measured size. Differences between metals' self-diffusion were off by 0.50 eV, or 54% of their measured size. Most guests' measurements are of the triple product, which includes segregation, and were compared with the route's top over the guest in the perfect crystal. The median of three of our higher-energy boundaries stood for a polycrystal. Each was taken in its easiest direction, though a real polycrystal needs the harder ones too.", "clean_boundary": {"method": "r²SCAN", "crystal": "bcc", "sigma": 3, "disorientation_deg": 60.0, "energy_J_m2": 0.885, "excess_volume_A": 0.08, "work_of_separation_J_m2": 6.17, "roomiest_hole_radius_A": 1.96, "roomiest_hole_radius_in_the_bulk_A": 1.77, "repeat_in_coincidence_cells": 1, "found_by": "A search of 3,055 trials on interatomic potentials, ranked by the learned PET-MAD, varied the grains' slide, the boundary's number of atoms and its repeat, at the crystal's composition. r²SCAN relaxed the lowest candidates, and this is the lowest of those that ended soundly, or the simplest that ties with it."}, "in_the_perfect_crystal": [{"defect": "O on a site", "searched": {"PET-MAD": {"starts": 5, "forms": 1}, "r²SCAN": {"forms": 1}}, "forms": [{"form": "A", "O": {"neighbours_A": {"W": [2.05, 2.21, 2.21, 2.21, 2.21]}, "next_atom_beyond_those_A": 3.44, "Voronoi_volume_A3": 13.7, "from_the_nearest_W_site_A": 1.29, "Bader_charge_e": -1.23}, "over_the_lowest_form_eV": {"r²SCAN": 0.0}}], "lowest_form_over_the_lowest_state_of_O_here_eV": {"r²SCAN": 0.28, "PBEsol": 0.25, "RPBE": 0.18}}, {"defect": "O as an interstitial", "searched": {"PET-MAD": {"starts": 22, "forms": 2, "paths": 61}, "r²SCAN": {"forms": 1, "paths": 6, "further_tops_looked_at": 6}}, "forms": [{"form": "A", "O": {"neighbours_A": {"W": [1.95, 1.95, 1.95, 1.96]}, "next_atom_beyond_those_A": 2.91, "Voronoi_volume_A3": 10.2, "Bader_charge_e": -1.31}, "over_the_lowest_form_eV": {"r²SCAN": 0.0}}], "lowest_form_over_the_lowest_state_of_O_here_eV": {"r²SCAN": 0.0, "PBEsol": 0.0, "RPBE": 0.0}, "main_hops": [{"hop": 1, "between_forms": ["A", "A"], "atoms_that_move_A": [["O", 1.12]], "O_at_the_top": {"neighbours_A": {"W": [1.92, 1.92, 2.01, 2.27, 2.28]}, "next_atom_beyond_those_A": 2.69, "Voronoi_volume_A3": 10.0, "Bader_charge_e": -1.32}, "top_over_its_two_ends_eV": {"r²SCAN": [0.17, 0.17]}, "top_over_the_lowest_form_eV": {"r²SCAN": 0.17}}], "lowest_route_in_any_direction": {"hops_in_a_repeat": 3, "repeat_A": 2.74, "highest_hop": 1, "migration_barrier_eV": {"r²SCAN": 0.17, "PBEsol": 0.2, "RPBE": 0.21}}}], "at_the_boundary": [{"defect": "O on a site", "searched": {"PET-MAD": {"starts": 28, "forms": 12}, "r²SCAN": {"forms": 4}}, "forms": [{"form": "A", "O": {"height_A": 0.09, "neighbours_A": {"W": [2.04, 2.12, 2.18, 2.19, 2.24]}, "next_atom_beyond_those_A": 3.4, "Voronoi_volume_A3": 13.7, "from_the_nearest_W_site_A": 1.61, "Bader_charge_e": -1.26}, "over_the_lowest_form_eV": {"r²SCAN": 0.0}}, {"form": "B", "O": {"height_A": 0.25, "neighbours_A": {"W": [2.04, 2.12, 2.18, 2.19, 2.24]}, "next_atom_beyond_those_A": 3.39, "Voronoi_volume_A3": 13.7, "from_the_nearest_W_site_A": 1.62, "Bader_charge_e": -1.26}, "over_the_lowest_form_eV": {"r²SCAN": 0.02}}, {"form": "C", "O": {"height_A": 1.22, "neighbours_A": {"W": [2.06, 2.15, 2.19, 2.22, 2.24]}, "next_atom_beyond_those_A": 3.38, "Voronoi_volume_A3": 13.6, "from_the_nearest_W_site_A": 1.37, "Bader_charge_e": -1.26}, "over_the_lowest_form_eV": {"r²SCAN": 0.05}}], "lowest_form_over_the_lowest_state_of_O_here_eV": {"r²SCAN": 1.17, "PBEsol": 1.19, "RPBE": 0.99}}, {"defect": "O as an interstitial", "searched": {"PET-MAD": {"starts": 160, "forms": 66, "paths": 1093}, "r²SCAN": {"forms": 17, "paths": 21, "further_tops_looked_at": 46}}, "forms": [{"form": "A", "O": {"height_A": 0.06, "neighbours_A": {"W": [2.02, 2.03, 2.07, 2.1, 2.11]}, "next_atom_beyond_those_A": 2.65, "Voronoi_volume_A3": 10.0, "Bader_charge_e": -1.33}, "over_the_lowest_form_eV": {"r²SCAN": 0.0}}, {"form": "B", "O": {"height_A": 0.39, "neighbours_A": {"W": [1.96, 1.98, 1.98, 1.99]}, "next_atom_beyond_those_A": 2.85, "Voronoi_volume_A3": 10.5, "Bader_charge_e": -1.29}, "over_the_lowest_form_eV": {"r²SCAN": 0.62}}, {"form": "C", "O": {"height_A": 0.39, "neighbours_A": {"W": [1.96, 1.98, 1.98, 1.99]}, "next_atom_beyond_those_A": 2.85, "Voronoi_volume_A3": 10.5, "Bader_charge_e": -1.29}, "over_the_lowest_form_eV": {"r²SCAN": 0.62}}, {"form": "D", "O": {"height_A": 0.55, "neighbours_A": {"W": [1.96, 1.98, 1.98, 1.99]}, "next_atom_beyond_those_A": 2.84, "Voronoi_volume_A3": 10.5, "Bader_charge_e": -1.29}, "over_the_lowest_form_eV": {"r²SCAN": 0.64}}, {"form": "E", "O": {"height_A": 0.56, "neighbours_A": {"W": [1.96, 1.98, 1.98, 1.99]}, "next_atom_beyond_those_A": 2.85, "Voronoi_volume_A3": 10.5, "Bader_charge_e": -1.29}, "over_the_lowest_form_eV": {"r²SCAN": 0.64}}, {"form": "F", "O": {"height_A": 0.06, "neighbours_A": {"W": [1.95, 1.99, 2.02, 2.12, 2.29]}, "next_atom_beyond_those_A": 2.72, "Voronoi_volume_A3": 10.1, "Bader_charge_e": -1.32}, "over_the_lowest_form_eV": {"r²SCAN": 0.75}}, {"form": "G", "O": {"height_A": 0.52, "neighbours_A": {"W": [1.95, 1.96, 1.96, 1.99]}, "next_atom_beyond_those_A": 2.83, "Voronoi_volume_A3": 10.6, "Bader_charge_e": -1.3}, "over_the_lowest_form_eV": {"r²SCAN": 0.91}}], "lowest_form_over_the_lowest_state_of_O_here_eV": {"r²SCAN": 0.0, "PBEsol": 0.0, "RPBE": 0.0}, "main_hops": [{"hop": 1, "between_forms": ["B", "A"], "atoms_that_move_A": [["O", 1.22]], "O_at_the_top": {"height_A": 0.27, "neighbours_A": {"W": [2.0, 2.0, 2.01, 2.27, 2.38, 2.51]}, "next_atom_beyond_those_A": 2.99, "Voronoi_volume_A3": 10.3, "Bader_charge_e": -1.29}, "top_over_its_two_ends_eV": {"r²SCAN": [0.14, 0.77]}, "top_over_the_lowest_form_eV": {"r²SCAN": 0.77}}, {"hop": 2, "between_forms": ["D", "A"], "atoms_that_move_A": [["O", 1.64]], "O_at_the_top": {"height_A": 0.43, "neighbours_A": {"W": [2.0, 2.0, 2.01, 2.27, 2.36, 2.53]}, "next_atom_beyond_those_A": 2.98, "Voronoi_volume_A3": 10.3, "Bader_charge_e": -1.29}, "top_over_its_two_ends_eV": {"r²SCAN": [0.13, 0.77]}, "top_over_the_lowest_form_eV": {"r²SCAN": 0.77}}, {"hop": 3, "between_forms": ["F", "E"], "atoms_that_move_A": [["O", 0.95]], "O_at_the_top": {"height_A": 0.2, "neighbours_A": {"W": [1.94, 1.99, 2.01]}, "next_atom_beyond_those_A": 2.28, "Voronoi_volume_A3": 10.2, "Bader_charge_e": -1.32}, "top_over_its_two_ends_eV": {"r²SCAN": [0.08, 0.18]}, "top_over_the_lowest_form_eV": {"r²SCAN": 0.82}}, {"hop": 4, "between_forms": ["F", "G"], "atoms_that_move_A": [["O", 0.79]], "O_at_the_top": {"height_A": 0.33, "neighbours_A": {"W": [1.94, 1.94, 1.99, 2.03]}, "next_atom_beyond_those_A": 2.64, "Voronoi_volume_A3": 10.5, "Bader_charge_e": -1.3}, "top_over_its_two_ends_eV": {"r²SCAN": [0.2, 0.04]}, "top_over_the_lowest_form_eV": {"r²SCAN": 0.95}}, {"hop": 5, "between_forms": ["B", "C"], "atoms_that_move_A": [["O", 2.0]], "O_at_the_top": {"height_A": 0.1, "neighbours_A": {"W": [1.96, 1.97, 1.97, 1.97]}, "next_atom_beyond_those_A": 2.94, "Voronoi_volume_A3": 10.5, "Bader_charge_e": -1.31}, "top_over_its_two_ends_eV": {"r²SCAN": [0.38, 0.38]}, "top_over_the_lowest_form_eV": {"r²SCAN": 1.0}}, {"hop": 6, "between_forms": ["E", "D"], "atoms_that_move_A": [["O", 2.01]], "O_at_the_top": {"height_A": 0.07, "neighbours_A": {"W": [1.96, 1.97, 1.97, 1.97]}, "next_atom_beyond_those_A": 2.93, "Voronoi_volume_A3": 10.5, "Bader_charge_e": -1.31}, "top_over_its_two_ends_eV": {"r²SCAN": [0.37, 0.37]}, "top_over_the_lowest_form_eV": {"r²SCAN": 1.01}}, {"hop": 7, "between_forms": ["G", "E"], "atoms_that_move_A": [["O", 2.21]], "O_at_the_top": {"height_A": 0.07, "neighbours_A": {"W": [1.96, 1.97, 1.97, 1.97]}, "next_atom_beyond_those_A": 2.93, "Voronoi_volume_A3": 10.5, "Bader_charge_e": -1.31}, "top_over_its_two_ends_eV": {"r²SCAN": [0.1, 0.37]}, "top_over_the_lowest_form_eV": {"r²SCAN": 1.01}}], "lowest_route_along_[1-12]": {"hops_in_a_repeat": 6, "repeat_A": {"[1-12]": 7.76, "[1-1-1]": 0.0}, "highest_hop": 6, "migration_barrier_eV": {"r²SCAN": 1.01, "PBEsol": 0.98, "RPBE": 0.87}}, "lowest_route_along_[1-1-1]": {"hops_in_a_repeat": 3, "repeat_A": {"[1-12]": 0.0, "[1-1-1]": 2.74}, "highest_hop": 7, "migration_barrier_eV": {"r²SCAN": 1.01, "PBEsol": 0.98, "RPBE": 0.87}}}], "result": {"in the perfect crystal": {"carried_in_r²SCAN_by": "O as an interstitial", "activation_energy_eV": {"r²SCAN": 0.17, "PBEsol": 0.2, "RPBE": 0.21}}, "along [1-12]": {"carried_in_r²SCAN_by": "O as an interstitial", "activation_energy_eV": {"r²SCAN": 1.01, "PBEsol": 0.98, "RPBE": 0.87}}, "along [1-1-1]": {"carried_in_r²SCAN_by": "O as an interstitial", "activation_energy_eV": {"r²SCAN": 1.01, "PBEsol": 0.98, "RPBE": 0.87}}, "segregation_energy_eV_negative_if_bound": {"r²SCAN": -1.62, "PBEsol": -1.52, "RPBE": -1.4}, "easiest_top_over_the_lowest_state_in_the_perfect_crystal_eV": {"r²SCAN": -0.61, "PBEsol": -0.54, "RPBE": -0.53}, "easiest_direction_less_the_perfect_crystal_eV": {"r²SCAN": 0.84, "PBEsol": 0.78, "RPBE": 0.66}, "agreement": "The methods agree on the sign. In r²SCAN, PBEsol and RPBE the activation energy is higher along the boundary. They span 0.18 eV, or 21% of the largest.", "with_the_segregation_energy_counted": {"about": "That difference plus the segregation energy is the change in the activation energy of the flux of O, while it's dilute and in equilibrium with the perfect crystal. A strongly bound one soon fills its sites, and then gains less.", "easiest_direction_less_the_perfect_crystal_eV": {"r²SCAN": -0.78, "PBEsol": -0.75, "RPBE": -0.74}, "agreement": "The methods agree on the sign. In r²SCAN, PBEsol and RPBE that flux has a lower activation energy along the boundary. They span 0.04 eV, or 5% of the largest."}, "second_code": "On the same structures and the relaxations' k-points, r²SCAN gives the easiest route a migration barrier of 1.02 eV in our DFT code and 1.02 eV in VASP, 0% apart.", "log10_rates": {"about": "The common logarithm of (kT/h) exp(−E/kT), per second, with that activation energy as E. The prefactor is assumed, and entropies and correlation are left out, so it may be off by a few powers of ten.", "at_100_C": {"easiest direction": {"r²SCAN": -0.8, "PBEsol": -0.3, "RPBE": 1.1, "spread": 1.9}, "perfect crystal": {"r²SCAN": 10.6, "PBEsol": 10.2, "RPBE": 10.1, "spread": 0.5}}, "at_400_C": {"easiest direction": {"r²SCAN": 5.6, "PBEsol": 5.8, "RPBE": 6.6, "spread": 1.0}, "perfect crystal": {"r²SCAN": 11.9, "PBEsol": 11.6, "RPBE": 11.6, "spread": 0.3}}}}, "structures": {"of": "O as an interstitial, at the boundary, relaxed in r²SCAN", "cell_A": [[7.7624, 5.4888, 0.0], [-7.7624, 5.4888, 0.0], [3.8812, 0.0, 29.2921]], "boundary_at_z_A": 14.65, "symbols": "W W W W W W W W W W W W W W W W W W W W W W W W W W W W W W W W W W W W W W W W W W W W W W W W W W W W W W W W W W W W W W W W W W W W W W W W W W W W W W W W W W W W W W W W W W W W W W W W W W W W W W W W W W W W W W W W W W W W W W W W W W W W W W W W W W W W W W W W W W W W W W W W W W W W W W W W W W W W O", "lowest_form_A": [[10.36, 1.82, 26.9], [5.17, 0.93, 26.9], [7.76, 0.0, 26.98], [3.88, 0.0, 29.22], [6.48, 0.93, 29.29], [9.05, 1.82, 29.29], [10.36, 4.56, 26.9], [5.17, 3.67, 26.9], [7.76, 2.74, 26.98], [3.88, 2.74, 29.22], [6.48, 3.67, 29.29], [9.05, 4.56, 29.29], [10.36, 7.31, 26.9], [5.17, 6.42, 26.9], [7.76, 5.49, 26.98], [3.88, 5.49, 29.22], [6.48, 6.42, 29.29], [9.05, 7.31, 29.29], [10.36, 10.05, 26.9], [5.17, 9.16, 26.9], [7.76, 8.23, 26.98], [3.88, 8.23, 29.22], [6.48, 9.16, 29.29], [9.05, 10.05, 29.29], [1.29, 1.83, 2.2], [6.47, 0.92, 2.2], [3.88, 0.0, 2.22], [7.76, 0.0, 4.43], [5.18, 1.83, 4.44], [2.59, 0.92, 4.44], [6.47, 0.92, 6.67], [1.29, 1.83, 6.67], [3.88, 0.0, 6.67], [2.59, 0.92, 8.91], [5.18, 1.83, 8.91], [7.76, 0.0, 8.91], [3.88, 0.0, 11.14], [6.47, 0.92, 11.15], [9.05, 1.83, 11.15], [5.17, 1.83, 13.35], [2.64, 1.02, 13.29], [7.76, 0.0, 13.44], [3.96, -0.0, 15.72], [9.05, 0.91, 15.76], [6.48, 1.8, 15.75], [2.59, 1.83, 17.97], [5.18, 0.91, 17.98], [7.77, -0.01, 18.0], [3.88, -0.0, 20.22], [6.46, 1.82, 20.23], [9.06, 0.91, 20.22], [5.17, 0.92, 22.46], [10.35, 1.82, 22.46], [7.76, -0.0, 22.46], [3.88, -0.0, 24.68], [9.05, 0.91, 24.7], [6.47, 1.83, 24.7], [1.29, 4.58, 2.2], [6.47, 3.66, 2.2], [3.88, 2.74, 2.22], [7.76, 2.74, 4.43], [5.18, 4.57, 4.44], [2.59, 3.66, 4.44], [6.47, 3.66, 6.68], [1.29, 4.58, 6.67], [3.88, 2.75, 6.67], [2.59, 3.67, 8.91], [5.18, 4.58, 8.91], [7.76, 2.75, 8.92], [3.89, 2.76, 11.12], [6.47, 3.66, 11.14], [9.05, 4.58, 11.15], [5.16, 4.57, 13.36], [2.59, 3.69, 13.36], [7.75, 2.74, 13.43], [3.89, 2.74, 15.69], [9.03, 3.59, 15.8], [6.48, 4.55, 15.76], [2.59, 4.57, 17.98], [5.17, 3.65, 17.97], [7.76, 2.73, 18.0], [3.88, 2.74, 20.22], [6.46, 4.57, 20.22], [9.05, 3.65, 20.22], [5.18, 3.66, 22.46], [10.35, 4.57, 22.46], [7.76, 2.74, 22.47], [3.88, 2.74, 24.68], [9.05, 3.66, 24.7], [6.47, 4.57, 24.7], [1.29, 7.32, 2.2], [6.47, 6.4, 2.2], [3.88, 5.49, 2.22], [7.76, 5.49, 4.43], [5.18, 7.32, 4.44], [2.59, 6.41, 4.44], [6.47, 6.4, 6.67], [1.29, 7.32, 6.67], [3.88, 5.49, 6.67], [2.59, 6.41, 8.91], [5.18, 7.32, 8.91], [7.76, 5.49, 8.91], [3.88, 5.49, 11.13], [6.48, 6.4, 11.15], [9.06, 7.33, 11.14], [5.16, 7.32, 13.36], [2.6, 6.41, 13.36], [7.68, 5.5, 13.4], [3.89, 5.48, 15.68], [8.99, 6.51, 15.83], [6.47, 7.31, 15.77], [2.6, 7.31, 17.98], [5.17, 6.4, 17.98], [7.77, 5.48, 17.98], [3.88, 5.48, 20.21], [6.47, 7.31, 20.22], [9.05, 6.4, 20.22], [5.18, 6.4, 22.46], [10.35, 7.32, 22.46], [7.76, 5.49, 22.46], [3.88, 5.49, 24.68], [9.05, 6.4, 24.7], [6.47, 7.32, 24.7], [1.29, 10.06, 2.2], [6.47, 9.15, 2.2], [3.88, 8.23, 2.22], [7.76, 8.23, 4.43], [5.18, 10.06, 4.44], [2.59, 9.15, 4.44], [6.47, 9.15, 6.68], [1.29, 10.07, 6.67], [3.88, 8.24, 6.67], [2.59, 9.15, 8.91], [5.18, 10.06, 8.91], [7.76, 8.24, 8.91], [3.89, 8.23, 11.12], [6.47, 9.15, 11.15], [9.05, 10.07, 11.15], [5.18, 10.05, 13.36], [2.6, 9.09, 13.31], [7.76, 8.24, 13.44], [3.91, 8.18, 15.7], [9.05, 9.17, 15.76], [6.49, 10.05, 15.77], [2.59, 10.05, 18.0], [5.18, 9.14, 17.98], [7.75, 8.24, 18.01], [3.88, 8.23, 20.21], [6.46, 10.06, 20.23], [9.06, 9.15, 20.22], [5.18, 9.15, 22.46], [10.35, 10.06, 22.46], [7.76, 8.23, 22.47], [3.88, 8.23, 24.68], [9.05, 9.15, 24.7], [6.47, 10.06, 24.7], [2.19, -0.36, 14.71]], "top_of_the_easiest_route_A": [[10.36, 1.82, 26.9], [5.17, 0.93, 26.9], [7.76, 0.0, 26.98], [3.88, 0.0, 29.22], [6.48, 0.93, 29.29], [9.05, 1.82, 29.29], [10.36, 4.56, 26.9], [5.17, 3.67, 26.9], [7.76, 2.74, 26.98], [3.88, 2.74, 29.22], [6.48, 3.67, 29.29], [9.05, 4.56, 29.29], [10.36, 7.31, 26.9], [5.17, 6.42, 26.9], [7.76, 5.49, 26.98], [3.88, 5.49, 29.22], [6.48, 6.42, 29.29], [9.05, 7.31, 29.29], [10.36, 10.05, 26.9], [5.17, 9.16, 26.9], [7.76, 8.23, 26.98], [3.88, 8.23, 29.22], [6.48, 9.16, 29.29], [9.05, 10.05, 29.29], [1.29, 1.83, 2.2], [6.47, 0.92, 2.2], [3.88, 0.0, 2.22], [7.76, 0.0, 4.43], [5.18, 1.83, 4.43], [2.58, 0.92, 4.43], [6.47, 0.92, 6.67], [1.29, 1.83, 6.67], [3.88, 0.0, 6.67], [2.59, 0.92, 8.9], [5.18, 1.83, 8.9], [7.76, 0.0, 8.91], [3.88, 0.0, 11.12], [6.47, 0.92, 11.14], [9.06, 1.83, 11.14], [5.13, 1.83, 13.35], [2.6, 0.93, 13.36], [7.77, -0.14, 13.32], [3.9, -0.0, 15.68], [9.14, 0.82, 15.87], [6.38, 1.92, 15.87], [2.59, 1.82, 17.98], [5.16, 0.91, 18.0], [7.75, -0.0, 18.0], [3.88, -0.0, 20.22], [6.47, 1.83, 20.23], [9.06, 0.91, 20.23], [5.18, 0.92, 22.46], [10.35, 1.83, 22.46], [7.76, -0.0, 22.47], [3.88, -0.0, 24.68], [9.05, 0.91, 24.7], [6.47, 1.83, 24.7], [1.29, 4.58, 2.2], [6.47, 3.66, 2.2], [3.88, 2.74, 2.22], [7.76, 2.75, 4.43], [5.18, 4.57, 4.44], [2.58, 3.66, 4.44], [6.47, 3.66, 6.67], [1.29, 4.58, 6.67], [3.88, 2.75, 6.67], [2.59, 3.66, 8.9], [5.17, 4.58, 8.9], [7.76, 2.75, 8.91], [3.88, 2.75, 11.13], [6.46, 3.67, 11.13], [9.06, 4.59, 11.13], [5.16, 4.57, 13.36], [2.6, 3.67, 13.36], [7.76, 2.89, 13.31], [3.85, 2.75, 15.7], [9.07, 3.71, 15.77], [6.48, 4.58, 15.76], [2.6, 4.56, 18.0], [5.16, 3.68, 18.0], [7.77, 2.75, 18.0], [3.88, 2.74, 20.23], [6.47, 4.57, 20.22], [9.06, 3.66, 20.23], [5.18, 3.66, 22.46], [10.35, 4.57, 22.46], [7.76, 2.74, 22.47], [3.88, 2.74, 24.68], [9.05, 3.66, 24.7], [6.47, 4.57, 24.7], [1.29, 7.32, 2.2], [6.47, 6.4, 2.2], [3.88, 5.49, 2.22], [7.76, 5.49, 4.43], [5.18, 7.32, 4.43], [2.58, 6.41, 4.43], [6.47, 6.4, 6.67], [1.29, 7.32, 6.67], [3.88, 5.49, 6.67], [2.58, 6.41, 8.9], [5.17, 7.32, 8.9], [7.76, 5.49, 8.91], [3.88, 5.49, 11.13], [6.47, 6.41, 11.14], [9.06, 7.32, 11.14], [5.16, 7.31, 13.36], [2.63, 6.42, 13.35], [7.75, 5.52, 13.43], [3.91, 5.48, 15.7], [9.05, 6.4, 15.76], [6.48, 7.31, 15.76], [2.6, 7.32, 18.0], [5.17, 6.41, 17.98], [7.76, 5.49, 18.0], [3.88, 5.49, 20.23], [6.47, 7.32, 20.23], [9.06, 6.4, 20.22], [5.18, 6.4, 22.46], [10.35, 7.32, 22.46], [7.76, 5.49, 22.47], [3.88, 5.49, 24.68], [9.05, 6.4, 24.7], [6.47, 7.32, 24.7], [1.29, 10.06, 2.2], [6.47, 9.15, 2.2], [3.88, 8.23, 2.22], [7.76, 8.24, 4.43], [5.18, 10.06, 4.43], [2.58, 9.15, 4.43], [6.47, 9.15, 6.67], [1.29, 10.07, 6.67], [3.88, 8.24, 6.67], [2.59, 9.15, 8.9], [5.18, 10.06, 8.9], [7.76, 8.24, 8.91], [3.88, 8.24, 11.12], [6.46, 9.14, 11.13], [9.06, 10.06, 11.13], [5.17, 10.04, 13.36], [2.6, 9.18, 13.36], [7.77, 8.2, 13.42], [3.86, 8.24, 15.68], [9.04, 9.14, 15.76], [6.45, 10.01, 15.77], [2.59, 10.06, 17.98], [5.17, 9.14, 17.98], [7.76, 8.23, 18.0], [3.88, 8.24, 20.22], [6.46, 10.06, 20.23], [9.06, 9.15, 20.22], [5.18, 9.15, 22.46], [10.35, 10.06, 22.46], [7.76, 8.23, 22.47], [3.88, 8.23, 24.68], [9.05, 9.15, 24.7], [6.47, 10.06, 24.7], [7.76, 1.38, 14.58]]}, "run_times": ["search for forms and paths on the learned potential PET-MAD, 27 runs (128 to 157 atoms): 2 to 1,501 s each on 8 vCPUs (AMD EPYC, Intel Xeon).", "search for forms and paths on the learned potential PET-MAD (157 atoms): 3,352 s on 16 vCPUs (Intel Xeon).", "force constants on the learned potential PET-MAD, from which DFT's optimiser starts, 23 runs (156 to 157 atoms): 35 to 150 s each on 8 vCPUs (AMD EPYC, Intel Xeon).", "r²SCAN relaxations of forms, paths and saddles in our DFT code, 29 runs (156 to 157 atoms): 16 to 143 s each on one H100.", "r²SCAN single point, with a search for lower electronic states, in our DFT code, 21 runs (128 to 157 atoms): 40 to 79 s each on one H100.", "PBEsol stresses of the perfect crystal, for its lattice, in our DFT code (1 atoms): 4 s on 16 vCPUs (AMD EPYC).", "PBEsol single point, with a search for lower electronic states, in our DFT code, 10 runs (128 to 157 atoms): 16 to 45 s each on one H100.", "RPBE stresses of the perfect crystal, for its lattice, in our DFT code (1 atoms): 5 s on 16 vCPUs (AMD EPYC).", "RPBE single point, with a search for lower electronic states, in our DFT code, 10 runs (128 to 157 atoms): 16 to 37 s each on one H100.", "r²SCAN relaxations of forms, paths and saddles in our DFT code (157 atoms): 2,612 s on 16 vCPUs (Intel Xeon 6975P-C).", "r²SCAN relaxations of forms, paths and saddles in our DFT code, 14 runs (128 to 129 atoms): 127 to 3,894 s each on 8 vCPUs (AMD EPYC, AMD EPYC 9755, Intel Xeon).", "r²SCAN single point, with a search for lower electronic states, in our DFT code (128 atoms): 533 s on 16 vCPUs (AMD EPYC).", "PBEsol single point, with a search for lower electronic states, in our DFT code (128 atoms): 125 s on 16 vCPUs (AMD EPYC).", "RPBE single point, with a search for lower electronic states, in our DFT code (128 atoms): 130 s on 16 vCPUs (AMD EPYC)."]}